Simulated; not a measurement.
{"formula": "K2LiCrCl6", "space_group": "P-3m1", "property": "relaxed structure and formation energy", "method": {"name": "r²SCAN+U+rVV10 (U = 1 eV on Cr)", "program": "dft", "known_error": "On oxides and halides with a U in our tests, it missed measured formation enthalpies by 0.03 eV per atom and volumes by 2% on average. Its competing phases and elements may have used any of our builds. Put on one zero, their energies agreed within 0.13 meV per atom in nine of ten, but about one magnetic run in fifty ended in another state."}, "notes": ["A learned potential took the relaxation's first steps, and DFT finished it. No distortion of lower symmetry was looked for, except any that an order of spins or orbitals brings, so the crystal may be unstable against one.", "The hull is built from a list of measured and predicted phases of these elements, in the same method. Most of those were relaxed by a learned potential and then loosely by DFT, which in a few left the potential's cell as it was.", "The energies of the metals with a U, and of O₂, F₂ and Cl₂, each have a shift that is fitted to measured formation enthalpies.", "The formation energy is relative to bcc K, bcc Li, Cr's fitted energy and Cl₂'s fitted energy.", "Our list of phases has no other structure of this formula, so none was compared.", "Its gap is called direct or indirect in the zone of the magnetic cell, which is twice as large as the crystal's primitive cell and folds its bands.", "In our tests on five chlorides and bromides, the gap in r²SCAN with a U was up to 1.5 eV too narrow.", "r²SCAN+U+rVV10 can choose the wrong magnetic order, or give one to a crystal that really has none."], "values": {"formation_energy_eV_per_atom": -1.912, "energy_above_hull_meV_per_atom": 0, "band_gap_eV": 3.02, "gap_is_direct": false, "least_direct_gap_eV": 3.07, "density_g_per_cm3": 2.46, "volume_Å3_per_atom": 23.6, "magnetic_order": "antiferromagnetic", "kind_of_order_is_decided_in_this_method": true, "net_moment_μB_per_formula_unit": 0.0, "dimensions_of_bonding": 3, "is_polar": false, "nearest_neighbours_Å": {"Cr–Cl": 2.35, "Li–Cl": 2.48, "K–Cl": 3.35}, "neighbours": {"K": "12 Cl (3 at 3.35, 6 at 3.39 and 3 at 3.81 Å) [KCl₁₂ anticuboctahedron]", "Li": "6 Cl at 2.48 Å [LiCl₆ octahedron, angles 84 to 96°]", "Cr": "6 Cl at 2.35 Å [CrCl₆ octahedron]", "Cl": "1 Cr at 2.35 Å, 1 Li at 2.48 Å and 4 K (1 at 3.35, 2 at 3.39 and 1 at 3.81 Å)"}, "shortest_distances_of_other_pairs_Å": {"Li–Cr": 2.96}, "lowest_mixture_of_other_formulas": [{"formula": "K3Cr2Cl9", "space_group": "P6_3/mmc", "share_of_atoms": 0.467, "formation_energy_eV_per_atom": -1.809, "structure_is_by_analogy": true}, {"formula": "K3CrCl6", "space_group": "P2_1/c", "share_of_atoms": 0.333, "formation_energy_eV_per_atom": -1.957, "structure_is_by_analogy": true}, {"formula": "LiCl", "space_group": "Fm-3m", "share_of_atoms": 0.2, "formation_energy_eV_per_atom": -2.07, "structure_is_from": "the Materials Project"}], "energy_above_that_mixture_meV_per_atom": -1}, "structure": {"cell": {"a": 6.783, "c": 5.923}, "sites": [["K", "2d", "1/3", "2/3", 0.28], ["Li", "1a", 0, 0, 0], ["Cr", "1b", 0, 0, 0.5], ["Cl", "6i", 0.1623, 0.8377, 0.733]], "relaxed_in": "r²SCAN+U+rVV10 (U = 1 eV on Cr)", "before_relaxation": {"source": "a calculated one, made by putting other elements into a structure from the Materials Project or the Crystallography Open Database and relaxing it with the learned potential PET-OMat", "space_group": "P-3m1", "cell": {"a": 6.99, "c": 6.131}, "sites": [["K", "2d", "1/3", "2/3", 0.3071], ["Li", "1a", 0, 0, 0], ["Cr", "1b", 0, 0, 0.5], ["Cl", "6i", 0.1575, 0.8425, 0.7276]]}}, "notes_on_the_results": {"notes": ["Through its 6 Cl, Li shares faces with 2 Cr. Through its 6 Cl, Cr shares faces with 2 Li. That count leaves out K.", "The relaxed crystal is itself among the listed phases, one from Alexandria.", "Occupations of the d shells' natural orbitals, out of 1 for each spin, with U = 1 eV on Cr: Cr, majority 0.99 × 3, 0.37 × 2 and minority 0.26 × 2, 0.09, 0.08 × 2."]}, "run_times": {"relaxation_and_ground_state": ["r²SCAN+U+rVV10 single point, 4 runs (spin-polarised): from 15 s (10 atoms, 48 k-points, light settings) to 29 s (20 atoms, 24 k-points, light settings) on 4 vCPUs (Intel Xeon), summing to 80 s.", "r²SCAN+U+rVV10 single point, 4 runs (spin-polarised): from 9 s (20 atoms, 24 k-points, light settings) to 55 s (20 atoms, 144 k-points) on 16 vCPUs (Intel Xeon), summing to 87 s.", "r²SCAN+U+rVV10 relaxation (10 atoms, 48 k-points, spin-polarised, 6 steps): 17 s on 16 vCPUs (Intel Xeon).", "r²SCAN+U+rVV10 single point (10 atoms, 48 k-points, light settings): 16 s on 4 vCPUs (Intel Xeon).", "r²SCAN+U+rVV10 single point with band energies, 2 runs (20 atoms, 144 k-points, spin-polarised): 64 s (bands at 32 k-points) and 81 s (bands at 67 k-points) on 16 vCPUs (Intel Xeon).", "Together these used 73 vCPU-minutes."]}}